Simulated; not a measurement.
{"formula": "SrCuZn11", "space_group": "C2/m", "property": "relaxed structure and formation energy", "method": {"name": "r²SCAN", "program": "dft", "known_error": "On alloys and other crystals with few anions or none in our tests, it missed measured formation enthalpies by 0.05 eV per atom and volumes by 1.5% on average. Its competing phases and elements may have used any of our builds. Put on one zero, their energies agreed within 0.13 meV per atom in nine of ten, but about one magnetic run in fifty ended in another state."}, "notes": ["A learned potential took the relaxation's first steps, and DFT finished it. No distortion of lower symmetry was looked for, except any that an order of spins or orbitals brings, so the crystal may be unstable against one.", "The hull is built from a list of measured and predicted phases of these elements, in the same method. Most of those were relaxed by a learned potential and then loosely by DFT, which in a few left the potential's cell as it was.", "In our tests the cohesive energies of 22 transition metals missed by 0.4 eV per atom on average, and a compound carries its elements' errors in proportion.", "The states at the Fermi level are averaged over about 0.1 eV.", "A label such as Zn1 counts that element's sites, in the structure's order.", "The formation energy is relative to fcc Sr (ferromagnetic in r²SCAN, unlike the real metal; the moments lower that metal by about 8 meV per Sr atom), fcc Cu and hcp Zn.", "Our list of phases has no other structure of this formula, so none was compared."], "values": {"formation_energy_eV_per_atom": -0.143, "energy_above_hull_meV_per_atom": 74, "cohesive_energy_eV_per_atom": 1.83, "band_gap_eV": 0.0, "states_at_fermi_level_per_eV_per_atom": 0.31, "unenhanced_sommerfeld_coefficient_mJ_per_K2_per_mol_of_atoms": 0.72, "density_g_per_cm3": 7.13, "volume_Å3_per_atom": 15.59, "magnetic_order": "none", "dimensions_of_bonding": 3, "is_polar": false, "nearest_neighbours_Å": {"Cu–Zn": 2.51, "Zn–Zn": 2.51, "Sr–Zn": 3.2}, "neighbours": {"Sr": "18 Zn at 3.20 to 3.42 Å and 2 Cu at 3.43 Å", "Cu": "10 Zn (2 at 2.51, 4 at 2.54 and 4 at 2.70 Å) and 2 Sr at 3.43 Å [icosahedron]", "Zn1": "2 Cu at 2.51 Å, 8 Zn (4 at 2.57 and 4 at 2.73 Å) and 2 Sr at 3.42 Å [icosahedron]", "Zn2": "10 Zn at 2.51 to 2.79 Å and 2 Sr at 3.41 Å [icosahedron]", "Zn3": "1 Cu at 2.54 Å, 9 Zn at 2.57 to 2.97 Å and 2 Sr at 3.24 and 3.26 Å [distorted icosahedron]", "Zn4": "12 Zn at 2.59 to 3.14 Å, 1 Cu at 2.70 Å and 1 Sr at 3.20 Å"}, "lowest_mixture_of_other_formulas": [{"formula": "Sr4Zn51", "space_group": "R-3", "share_of_atoms": 0.548, "formation_energy_eV_per_atom": -0.219, "structure_is_from": "the Materials Project"}, {"formula": "SrCu2Zn9", "space_group": "I4_1/amd", "share_of_atoms": 0.445, "formation_energy_eV_per_atom": -0.216, "structure_is_from": "Alexandria"}, {"formula": "Cu5Zn8", "space_group": "I-43m", "share_of_atoms": 0.007, "formation_energy_eV_per_atom": -0.126, "structure_is_from": "the Materials Project"}], "energy_above_that_mixture_meV_per_atom": 74}, "structure": {"cell": {"a": 5.025, "b": 12.672, "c": 6.836, "beta": 111.34}, "sites": [["Sr", "2a", 0, 0, 0], ["Cu", "2d", 0, 0.5, 0.5], ["Zn", "2c", 0, 0, 0.5], ["Zn", "4e", 0.25, 0.25, 0], ["Zn", "8j", 0.1126, 0.3866, 0.2329], ["Zn", "8j", 0.1863, 0.1765, 0.3586]], "relaxed_in": "r²SCAN", "before_relaxation": {"source": "a calculated one from the Alexandria database", "space_group": "C2/m", "cell": {"a": 5.142, "b": 12.856, "c": 6.918, "beta": 111.25}, "sites": [["Sr", "2a", 0, 0, 0], ["Cu", "2d", 0, 0.5, 0.5], ["Zn", "2c", 0, 0, 0.5], ["Zn", "4e", 0.25, 0.25, 0], ["Zn", "8j", 0.1103, 0.3869, 0.2316], ["Zn", "8j", 0.185, 0.1759, 0.359]]}}, "notes_on_the_results": {"notes": ["No lower state came from starting with parallel spins."]}, "run_times": {"relaxation_and_ground_state": ["The learned potential PET-MAD, first guess at the structure, which DFT may not use (13 atoms): 11 s on 4 vCPUs (AMD EPYC).", "r²SCAN single point, 2 runs (13 atoms): 12 s (48 k-points, spin-polarised) and 15 s (192 k-points, light settings) on 4 vCPUs.", "r²SCAN single point, 3 runs (13 atoms): from 10 s (192 k-points, spin-polarised, light settings) to 15 s (450 k-points) on 16 vCPUs (AMD EPYC), summing to 37 s.", "r²SCAN relaxation, 2 runs (13 atoms): 17 s (240 k-points, 5 steps) and 31 s (450 k-points, 6 steps) on 16 vCPUs.", "r²SCAN single point with band energies (13 atoms, 240 k-points, bands at 338 k-points): 16 s on 16 vCPUs (AMD EPYC).", "Together these used 29 vCPU-minutes."]}}